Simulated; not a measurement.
{"formula": "La6TiGe2S14", "space_group": "P3", "property": "surface energy and band edges", "of": {"face": "(1 0 -1 0)", "terminations": ["S, with S at 0.60 Å and La at 1.11 Å beneath it as cut", "S, with S at 0.58 Å and La at 1.09 Å beneath it as cut"]}, "method": {"name": "r²SCAN on a slab, with HSE06 for the band edges that are marked so", "program": "dft", "known_error": "Magnets with a gap are untested, and on ten faces of other crystals ionisation energies were on average 0.8 eV too low in r²SCAN and 0.4 eV off in HSE06, and up to 1.7 and 1.1 too low."}, "notes": ["The slab was started in the crystal's magnetic order, and no other was tried at the face.", "The moments are sizes, for each element's outermost atoms, however deep those lie. Each is within a sphere whose radius is about 0.4 of its atom's shortest bond, so a change in that bond at the face changes the value by that alone.", "The cut breaks 13.2 La–S (2.94 to 3.11 Å) bonds per nm², for the two new faces together.", "The slab's two sides differ, so its energy and stress are their means, and any pair of numbers is in the order of the terminations.", "The slab's atoms weren't shaken in DFT, so any distortion that orders the orbitals at the face may have been missed. In our tests with a U on six faces whose ions have a choice of orbitals, shaking lowered two surface energies, by 12 and 23%.", "The slab is bare and stoichiometric. A learned potential (PET-OMat) chose its cut and starting positions, from which r²SCAN relaxed it, with its middle held. A reconstruction may have been missed.", "The remaining notes are on the crystal's structure and ground state.", "r²SCAN can choose the wrong magnetic order, or give one to a crystal that really has none."], "caution": "Some of these results are doubtful; see the notes after them.", "structure": {"cell": {"a": 10.375, "c": 5.858}, "sites": [["La", "3d", 0.1257, 0.3569, 0], ["La", "3d", 0.3558, 0.2299, 0.5042], ["Ti", "1a", 0, 0, 0.2345], ["Ge", "1b", "1/3", "2/3", 0.5814], ["Ge", "1c", "2/3", "1/3", 0.0895], ["S", "1b", "1/3", "2/3", 0.2095], ["S", "1c", "2/3", "1/3", 0.7173], ["S", "3d", 0.0865, 0.2417, 0.4707], ["S", "3d", 0.1083, 0.5877, 0.7297], ["S", "3d", 0.2417, 0.158, 0.001], ["S", "3d", 0.522, 0.1081, 0.2365]], "relaxed_in": "r²SCAN", "starting_structure": "a guess, made by putting other elements into another crystal's structure, and relaxing or resizing it with learned potentials", "slab": {"atoms": 138, "thickness_A": 27.0, "surface_cell": {"a": 10.37, "b": 11.72, "gamma": 90.0}}}, "values": {"mean_surface_energy_J_per_m2": 0.66, "ionisation_energy_eV": [4.37, 4.36], "electron_affinity_eV": [3.6, 3.59], "ionisation_energy_hse06_eV": [4.83, 4.82], "electron_affinity_hse06_eV": [3.41, 3.4], "mean_tensile_surface_stress_averaged_over_directions_N_per_m": 0.9, "outer_atoms_move_out_from_slab_middle_A": [{"S": -0.08}, {"S": -0.01}], "moment_within_spheres_of_topmost_atoms_μB": [{"Ti": 1.19}, {"Ti": 1.2}], "their_moment_within_spheres_in_the_crystal_μB": [{"Ti": 1.21}, {"Ti": 1.21}]}, "ground_state": {"method": "r²SCAN", "program": "dft", "energy_above_hull_meV_per_atom": 0, "magnetic_order": "antiferromagnetic"}, "notes_on_the_results": {"notes": ["Those differ slightly, which adds to the error of any difference between the runs, and can by itself fail a check.", "Another cut of this face, which the learned potential puts about as low or lower, wasn't calculated to the end or failed a check.", "The remaining notes are on the crystal's structure and ground state.", "Without a U, the gap in r²SCAN of a compound with moments on an open d shell can be several times too narrow."]}, "run_times": {"this_property": ["The learned potential PET-OMat, first guess at the structure, which DFT may not use (46 atoms): 14 s on 4 vCPUs (AMD EPYC).", "The learned potential PET-OMat, screening and relaxations of candidate slabs, 5 runs: from 10 s (at most 96 atoms) to 7.9 min (at most 200 atoms, 7 faces) on 16 vCPUs (AMD EPYC), summing to 15 min.", "r²SCAN single point, 3 runs (spin-polarised, cell with vacuum): from 70 s (46 atoms, 4 k-points) to 15 min (92 atoms, 9 k-points) on 16 vCPUs (AMD EPYC), summing to 22 min.", "r²SCAN single point, 2 runs (92 atoms, 36 k-points, spin-polarised, cell with vacuum): 25 to 27 min each on 32 vCPUs (AMD EPYC).", "r²SCAN single point, 11 runs (spin-polarised): from 30 s (46 atoms, 3×3×3 k-mesh) to 7.7 min (138 atoms, 9 k-points, cell with vacuum) on 16 vCPUs (AMD EPYC), summing to 29 min.", "r²SCAN single point, 14 runs (spin-polarised): from 3.0 min (46 atoms, 240 k-points) to 84 min (230 atoms, 18 k-points, cell with vacuum) on 32 vCPUs, summing to 8.6 h.", "r²SCAN relaxation in a fixed cell, 4 runs (spin-polarised, cell with vacuum): from 12 min (46 atoms, 16 k-points, 5 steps) to 84 min (92 atoms, 16 k-points, 8 steps) on 16 vCPUs (AMD EPYC), summing to 2.1 h.", "r²SCAN relaxation in a fixed cell (184 atoms, 6 k-points, spin-polarised, cell with vacuum, 9 steps): 8.1 h on 32 vCPUs (AMD EPYC).", "HSE06 single point with band energies (46 atoms, 9 k-points, bands at 2 k-points, spin-polarised): 2.5 min on 32 vCPUs (AMD EPYC).", "r²SCAN single point with band energies, 3 runs (spin-polarised): from 14 s (46 atoms, 9 k-points, bands at 1 k-point) to 15 min (138 atoms, 9 k-points, bands at 14 k-points, cell with vacuum) on 16 vCPUs (AMD EPYC), summing to 16 min.", "r²SCAN single point with band energies, 2 runs (spin-polarised, cell with vacuum): 68 min (230 atoms, 18 k-points, bands at 10 k-points) and 86 min (184 atoms, 24 k-points, bands at 14 k-points) on 32 vCPUs (Intel Xeon).", "HSE06 single point, 3 runs (4 k-points, spin-polarised, cell with vacuum): from 7.9 min (46 atoms) to 32 min (92 atoms) on 16 vCPUs (AMD EPYC), summing to 57 min.", "r²SCAN relaxation in a fixed cell, 3 runs (92 atoms, 6 k-points, spin-polarised, cell with vacuum): from 2.1 min (5 steps) to 10 min (8 steps) on 16 vCPUs (AMD EPYC), summing to 22 min.", "r²SCAN relaxation in a fixed cell, 6 runs (spin-polarised, cell with vacuum): from 5.8 min (138 atoms, 6 k-points, 5 steps) to 2.0 h (230 atoms, 8 k-points, 16 steps) on 32 vCPUs, summing to 4.0 h.", "Together these used 851 vCPU-hours.", "These runs were for 6 cuts of its faces together."]}}